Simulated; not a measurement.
{"material": "I4/mmm SrGa₄(101) on R-3m PtCoO₂(01-12)", "family": "joints between two conductors", "design": {"substrate": "PtCoO2", "film": "SrGa4", "fit": 1}, "method": "One abrupt interface between two stoichiometric slabs in vacuum, at 0 K, with the film strained to the substrate. Indices are on the axes of each space group's standard setting. Each crystal was relaxed beforehand in r²SCAN+rVV10 in VASP. The learned potential PET-MAD ranked its faces and endings, and with D3 chose the arrangement, and but for magnetic metals and some other magnets set the film's thinning and inner displacements and each slab's far face, which DFT holds as they are. r²SCAN+rVV10 in our DFT code (PAW, 480 eV, dipole correction) relaxed up to 6 Å on each side of the interface, and the same atoms of each slab alone, for up to three pairs of endings. The values are those of the pair with the highest work of separation less the cost of its two cuts, which is the potential's less what the bare slabs gain in DFT.", "check_against_measurements": {"summary": "The works were compared with published values for 30 pairs. The 6 pairs of solid elements, whose values rest on estimated surface energies, were 0.27 J/m² off (root mean square), but the 24 of a metal on a carbide, nitride or boride, mostly measured as liquid drops and then raised by 28% (the median by which the solid metals' calculated surface energies exceed their liquids' measured surface tensions), were 1.3 J/m² too high on average, and their differences hardly beat predicting none (1.15 against 1.26 J/m²). The work functions of 41 faces, nearly all of elements, were 0.31 eV off, and 0.11 eV too low on average. Works between other compounds, and the distance, are unchecked. About a fifth of the library was added after this comparison: most of its magnets, ordered alloys and semimetals, every crystal of over 24 atoms, and those with Pr, Nd or a noble gas.", "properties": {"work of separation": {"bar": "missed, with an error in a change of 1.18 J/m², against a bar of 0.45 and 1.44 for predicting no change", "least_change_taken_as_resolved": "1.45 J/m²"}, "contact potential": {"bar": "missed, with an error in a change of 0.41 eV, against a bar of 0.30 and 0.82 for predicting no change", "least_change_taken_as_resolved": "0.45 eV"}}}, "warnings": ["Nothing tests how far the two crystals would react in time, or whether this interface could be grown. Other faces, endings or oxygen contents can give very different values."], "caution": "Some of these results are doubtful; see the notes after them.", "substrate": {"formula": "PtCoO2", "space_group": "R-3m", "lattice_lengths_A": [2.815, 2.815, 17.819], "face": "(01-12)", "cells_in_the_ending": 1, "outer_planes_before_relaxing": "O, PtCo at 0.5 Å, O at 1.1 Å, O at 2.4 Å", "on_the_relaxed_bare_face": "each element's outermost atom lies at a depth of 0.0 Å for O, 0.5 Å for Co and 0.6 Å for Pt", "bare_work_function_eV": 5.04}, "film": {"formula": "SrGa4", "space_group": "I4/mmm", "lattice_lengths_A": [4.405, 4.405, 10.643], "face": "(101)", "cells_in_the_ending": 1, "outer_planes_before_relaxing": "Ga, Ga at 0.5 Å, Sr at 1.6 Å, Ga at 2.6 Å", "on_the_relaxed_bare_face": "each element's outermost atom lies at a depth of 0.0 Å for Ga and 1.2 Å for Sr", "note": "The lattice lengths are the unstrained crystal's, and the bare levels the strained film's.", "bare_work_function_eV": 4.07}, "fit": "4 cells of SrGa₄(101) on 6 of PtCoO₂(01-12), with [11-1] along [01-1-1], in 104.0 Å² and 180 atoms; the film is strained by +2.7% and −0.2% in the plane and −1.0% along its normal", "values": {"work_of_separation_J_per_m2": 2.12, "shortest_distance_across_A": 1.95, "contact_potential_eV": -0.97}, "standard_errors": {}, "definitions": {"work_of_separation_J_per_m2": "The energy to part the interface into two relaxed slabs, with the film still strained.", "shortest_distance_across_A": "The shortest distance between an atom of the substrate and one of the film.", "contact_potential_eV": "The film's work function less the substrate's, on the bare faces that join."}, "search": ["the learned potential PET-MAD, with D3's dispersion, relaxed 48 placings of 3 pairs of endings, and has a work of separation of 2.17 J/m² for this one", "PtCoO₂ ends, before relaxing and in one cell of its face, in O, PtCo at 0.5 Å, O at 1.1 Å, O at 2.4 Å", "SrGa₄ ends, before relaxing and in one cell of its face, in Ga, Ga at 0.5 Å, Sr at 1.6 Å, Ga at 2.6 Å"], "other_endings": ["in the same DFT with SrGa₄ ending in Ga, Ga at 0.5 Å, Ga at 1.5 Å, Ga at 2.0 Å, which ranks 0.39 J/m² behind: contact potential −0.51 eV and work of separation 1.69 J/m², with a bare work function of 4.54 eV for SrGa₄ and Ga–O nearest across (its joined cell's furthest atom, of Ga, moved 2.13 Å; less sure, for a rearranged joined cell)", "in the same DFT with SrGa₄ ending in Sr, Ga at 1.0 Å, Ga at 1.6 Å, Ga at 2.5 Å, which ranks 0.53 J/m² behind: contact potential −2.74 eV and work of separation 1.53 J/m², with a bare work function of 2.31 eV for SrGa₄ and Ga–O nearest across (its joined cell's furthest atom, of Ga, moved 1.64 Å; less sure, for a rearranged joined cell)"], "bonding": "shortest distance across 1.95 Å (Ga–O, the film's atom first); contacts within 1.17 times their covalent radii and 0.7 Å of both atoms' shortest: Ga–O 2.9 per nm² at 1.95–2.17 Å, Sr–O 3.8 per nm² at 2.37–2.71 Å, Ga–Pt 8.7 per nm² at 2.41–2.98 Å, Ga–Co 7.7 per nm² at 2.43–2.63 Å, Sr–Co 1.0 per nm² at 2.98 Å, Sr–Pt 1.0 per nm² at 3.26 Å", "structure": {"cell_A": [[0.0, 6.158, 0.0], [-16.892, 0.0, 0.0], [0.0, 0.0, 35.84]], "symbols": "O Co Pt O O Co Pt O O Co Pt O O Co Pt O O Co Pt O O Co Pt O O Co Pt O O Co Pt O O Co Pt O O Co Pt O O Co Pt O O Co Pt O O Co Pt O O Co Pt O O Co Pt O O Co Pt O O Co Pt O O Co Pt O O Co Pt O O Co Pt O O Co Pt O O Co Pt O O Co Pt O O Co Pt O O Co Pt O O Co Pt O O Co Pt O O Co Pt O O Co Pt O O Co Pt O Ga Ga Sr Ga Ga Ga Ga Sr Ga Ga Ga Ga Sr Ga Ga Ga Ga Sr Ga Ga Ga Ga Sr Ga Ga Ga Ga Sr Ga Ga Ga Ga Sr Ga Ga Ga Ga Sr Ga Ga Ga Ga Sr Ga Ga Ga Ga Sr Ga Ga Ga Ga Sr Ga Ga Ga Ga Sr Ga Ga", "substrate_atoms": 120, "positions_from_the_learned_potential_A": [[-12.67, 2.41, 6.72], [-14.07, 3.49, 7.23], [-12.67, 0.53, 7.28], [-12.67, 4.72, 7.69], [-14.08, 3.09, 9.04], [-12.67, 4.24, 9.54], [-14.08, 1.15, 9.58], [-14.08, 5.38, 10.08], [-12.67, 3.73, 11.37], [-14.08, 4.87, 11.89], [-12.67, 1.79, 11.89], [-12.67, 6.02, 12.41], [-14.08, 4.39, 13.7], [-12.68, 5.53, 14.23], [-14.08, 2.44, 14.19], [-14.08, 0.53, 14.74], [-12.68, 5.05, 16.05], [-14.09, 0.04, 16.63], [-12.68, 3.12, 16.59], [-12.67, 1.2, 17.16], [-9.85, 2.41, 6.72], [-11.26, 3.49, 7.23], [-9.85, 0.53, 7.28], [-9.85, 4.72, 7.69], [-11.26, 3.09, 9.04], [-9.85, 4.24, 9.54], [-11.26, 1.15, 9.58], [-11.26, 5.38, 10.08], [-9.85, 3.73, 11.37], [-11.26, 4.87, 11.89], [-9.85, 1.79, 11.89], [-9.85, 6.02, 12.42], [-11.27, 4.38, 13.71], [-9.85, 5.52, 14.24], [-11.27, 2.44, 14.2], [-11.26, 0.52, 14.74], [-9.88, 5.0, 16.06], [-11.28, 0.02, 16.6], [-9.92, 3.04, 16.57], [-9.88, 1.12, 17.17], [-7.04, 2.41, 6.72], [-8.44, 3.49, 7.23], [-7.04, 0.53, 7.28], [-7.04, 4.72, 7.69], [-8.45, 3.09, 9.04], [-7.04, 4.24, 9.54], [-8.45, 1.15, 9.58], [-8.45, 5.38, 10.08], [-7.04, 3.73, 11.37], [-8.45, 4.87, 11.89], [-7.04, 1.79, 11.89], [-7.04, 6.02, 12.43], [-8.45, 4.36, 13.71], [-7.03, 5.51, 14.26], [-8.44, 2.41, 14.2], [-8.43, 0.5, 14.79], [-7.04, 4.97, 16.08], [-8.45, 6.09, 16.69], [-7.08, 3.01, 16.55], [-6.99, 1.01, 17.35], [-4.22, 2.41, 6.72], [-5.63, 3.49, 7.23], [-4.22, 0.53, 7.28], [-4.22, 4.72, 7.69], [-5.63, 3.09, 9.04], [-4.22, 4.24, 9.54], [-5.63, 1.15, 9.58], [-5.63, 5.38, 10.08], [-4.22, 3.73, 11.37], [-5.63, 4.87, 11.89], [-4.22, 1.79, 11.89], [-4.22, 6.02, 12.42], [-5.63, 4.36, 13.71], [-4.22, 5.51, 14.24], [-5.63, 2.41, 14.23], [-5.63, 0.49, 14.79], [-4.19, 4.97, 16.04], [-5.6, 6.04, 16.69], [-4.17, 3.01, 16.61], [-4.21, 1.06, 17.31], [-1.41, 2.41, 6.72], [-2.81, 3.49, 7.23], [-1.41, 0.53, 7.28], [-1.41, 4.72, 7.69], [-2.81, 3.09, 9.04], [-1.41, 4.24, 9.54], [-2.82, 1.15, 9.58], [-2.81, 5.38, 10.08], [-1.41, 3.73, 11.37], [-2.82, 4.87, 11.89], [-1.41, 1.79, 11.89], [-1.41, 6.02, 12.42], [-2.81, 4.36, 13.71], [-1.4, 5.52, 14.25], [-2.82, 2.41, 14.22], [-2.81, 0.5, 14.78], [-1.36, 4.98, 16.05], [-2.78, 6.07, 16.67], [-1.35, 2.96, 16.57], [-1.4, 1.08, 17.29], [-15.48, 2.41, 6.72], [-16.89, 3.49, 7.23], [-15.48, 0.53, 7.28], [-15.48, 4.72, 7.69], [-16.89, 3.09, 9.04], [-15.48, 4.24, 9.54], [-0.0, 1.15, 9.58], [-16.89, 5.38, 10.08], [-15.48, 3.73, 11.37], [0.0, 4.87, 11.89], [-15.48, 1.79, 11.89], [-15.49, 6.02, 12.41], [-16.89, 4.38, 13.7], [-15.49, 5.54, 14.24], [-16.89, 2.43, 14.2], [-0.01, 0.52, 14.76], [-15.49, 5.05, 16.05], [-16.88, 6.16, 16.68], [-15.49, 3.07, 16.54], [-15.49, 1.16, 17.18], [-11.77, 3.55, 29.12], [-13.51, 1.79, 29.0], [-10.24, 0.48, 27.93], [-11.2, 3.8, 26.63], [-12.86, 1.83, 26.38], [-12.23, 5.76, 25.3], [-9.61, 5.3, 24.8], [-10.74, 2.27, 23.76], [-11.9, 5.29, 22.7], [-9.29, 4.9, 22.28], [-12.84, 1.03, 21.23], [-10.12, 0.82, 21.02], [-7.16, 5.99, 19.92], [-12.64, 0.18, 18.83], [-9.99, 6.06, 18.72], [-15.99, 2.01, 29.12], [-0.84, 0.26, 29.0], [-14.47, 5.1, 27.93], [-15.43, 2.26, 26.63], [-0.19, 0.29, 26.38], [-16.45, 4.22, 25.3], [-13.83, 3.76, 24.8], [-14.96, 0.73, 23.76], [-16.12, 3.8, 22.75], [-13.54, 3.24, 22.24], [-0.14, 5.79, 21.31], [-14.53, 5.09, 20.81], [-11.43, 3.33, 19.51], [-16.74, 4.94, 18.82], [-14.18, 4.37, 18.33], [-3.32, 0.47, 29.12], [-5.07, 4.87, 29.0], [-1.8, 3.56, 27.93], [-2.76, 0.72, 26.63], [-4.41, 4.91, 26.38], [-3.78, 2.68, 25.3], [-1.17, 2.22, 24.8], [-2.29, 5.35, 23.76], [-3.44, 2.39, 22.72], [-0.86, 1.84, 22.23], [-4.26, 4.5, 21.11], [-1.7, 3.86, 20.83], [-15.7, 1.85, 19.45], [-4.77, 4.69, 18.55], [-2.32, 4.24, 18.39], [-7.55, 5.09, 29.12], [-9.29, 3.33, 29.0], [-6.02, 2.02, 27.93], [-6.98, 5.34, 26.63], [-8.63, 3.37, 26.38], [-8.0, 1.14, 25.3], [-5.39, 0.68, 24.8], [-6.52, 3.81, 23.76], [-7.71, 0.83, 22.8], [-5.04, 0.43, 22.28], [-8.45, 2.91, 20.97], [-5.86, 2.52, 20.9], [-2.78, 1.17, 19.35], [-8.53, 3.74, 18.44], [-5.76, 2.23, 18.42]], "relaxed_positions_A": [[-12.67, 2.41, 6.72], [-14.07, 3.49, 7.23], [-12.67, 0.53, 7.28], [-12.67, 4.72, 7.69], [-14.08, 3.09, 9.04], [-12.67, 4.24, 9.54], [-14.08, 1.15, 9.58], [-14.08, 5.38, 10.08], [-12.67, 3.73, 11.37], [-14.08, 4.87, 11.89], [-12.67, 1.79, 11.89], [-12.67, 6.02, 12.41], [-14.08, 4.38, 13.7], [-12.68, 5.53, 14.23], [-14.08, 2.43, 14.18], [-14.08, 0.53, 14.73], [-12.69, 5.04, 16.04], [-14.1, 0.02, 16.65], [-12.68, 3.11, 16.58], [-12.66, 1.18, 17.17], [-9.85, 2.41, 6.72], [-11.26, 3.49, 7.23], [-9.85, 0.53, 7.28], [-9.85, 4.72, 7.69], [-11.26, 3.09, 9.04], [-9.85, 4.24, 9.54], [-11.26, 1.15, 9.58], [-11.26, 5.38, 10.08], [-9.85, 3.73, 11.37], [-11.26, 4.87, 11.89], [-9.85, 1.79, 11.89], [-9.85, 6.02, 12.42], [-11.27, 4.37, 13.71], [-9.85, 5.52, 14.24], [-11.27, 2.43, 14.22], [-11.26, 0.51, 14.75], [-9.88, 4.99, 16.05], [-11.28, -0.02, 16.62], [-9.93, 3.03, 16.56], [-9.87, 1.1, 17.18], [-7.04, 2.41, 6.72], [-8.44, 3.49, 7.23], [-7.04, 0.53, 7.28], [-7.04, 4.72, 7.69], [-8.45, 3.09, 9.04], [-7.04, 4.24, 9.54], [-8.45, 1.15, 9.58], [-8.45, 5.38, 10.08], [-7.04, 3.73, 11.37], [-8.45, 4.87, 11.89], [-7.04, 1.79, 11.89], [-7.04, 6.02, 12.42], [-8.45, 4.35, 13.71], [-7.04, 5.51, 14.26], [-8.45, 2.4, 14.2], [-8.44, 0.49, 14.78], [-7.03, 4.96, 16.09], [-8.45, 6.07, 16.71], [-7.09, 2.98, 16.53], [-7.0, 1.01, 17.36], [-4.22, 2.41, 6.72], [-5.63, 3.49, 7.23], [-4.22, 0.53, 7.28], [-4.22, 4.72, 7.69], [-5.63, 3.09, 9.04], [-4.22, 4.24, 9.54], [-5.63, 1.15, 9.58], [-5.63, 5.38, 10.08], [-4.22, 3.73, 11.37], [-5.63, 4.87, 11.89], [-4.22, 1.79, 11.89], [-4.22, 6.02, 12.42], [-5.63, 4.35, 13.71], [-4.22, 5.51, 14.24], [-5.63, 2.4, 14.22], [-5.63, 0.49, 14.78], [-4.2, 4.95, 16.03], [-5.58, 6.05, 16.72], [-4.17, 2.98, 16.58], [-4.17, 1.06, 17.27], [-1.41, 2.41, 6.72], [-2.81, 3.49, 7.23], [-1.41, 0.53, 7.28], [-1.41, 4.72, 7.69], [-2.81, 3.09, 9.04], [-1.41, 4.24, 9.54], [-2.82, 1.15, 9.58], [-2.81, 5.38, 10.08], [-1.41, 3.73, 11.37], [-2.82, 4.87, 11.89], [-1.41, 1.79, 11.89], [-1.41, 6.02, 12.41], [-2.81, 4.36, 13.7], [-1.4, 5.52, 14.24], [-2.82, 2.41, 14.21], [-2.81, 0.5, 14.78], [-1.36, 4.97, 16.04], [-2.78, 6.06, 16.67], [-1.37, 2.97, 16.53], [-1.42, 1.09, 17.28], [-15.48, 2.41, 6.72], [-16.89, 3.49, 7.23], [-15.48, 0.53, 7.28], [-15.48, 4.72, 7.69], [-16.89, 3.09, 9.04], [-15.48, 4.24, 9.54], [-0.0, 1.15, 9.58], [-16.89, 5.38, 10.08], [-15.48, 3.73, 11.37], [0.0, 4.87, 11.89], [-15.48, 1.79, 11.89], [-15.49, 6.02, 12.4], [-16.89, 4.37, 13.7], [-15.49, 5.54, 14.23], [-16.89, 2.42, 14.19], [-0.01, 0.52, 14.75], [-15.49, 5.05, 16.04], [-16.89, 6.15, 16.71], [-15.51, 3.08, 16.53], [-15.49, 1.17, 17.2], [-11.77, 3.56, 29.14], [-13.51, 1.81, 29.03], [-10.24, 0.49, 27.95], [-11.2, 3.81, 26.65], [-12.85, 1.84, 26.4], [-12.22, 5.77, 25.33], [-9.61, 5.31, 24.82], [-10.74, 2.28, 23.79], [-11.87, 5.27, 22.71], [-9.25, 4.92, 22.31], [-12.83, 1.02, 21.25], [-10.1, 0.83, 21.03], [-7.08, 5.98, 19.79], [-12.67, 0.19, 18.84], [-9.98, 6.07, 18.73], [-15.99, 2.02, 29.14], [-0.84, 0.27, 29.03], [-14.46, 5.11, 27.95], [-15.42, 2.27, 26.65], [-0.18, 0.3, 26.4], [-16.45, 4.23, 25.33], [-13.83, 3.77, 24.82], [-14.96, 0.74, 23.79], [-16.07, 3.79, 22.77], [-13.5, 3.24, 22.29], [-0.13, 5.77, 21.35], [-14.51, 5.08, 20.85], [-11.44, 3.36, 19.58], [-16.65, 5.0, 18.84], [-14.17, 4.36, 18.34], [-3.32, 0.48, 29.14], [-5.06, 4.89, 29.03], [-1.79, 3.57, 27.95], [-2.75, 0.73, 26.65], [-4.41, 4.92, 26.4], [-3.78, 2.69, 25.33], [-1.16, 2.23, 24.82], [-2.29, 5.36, 23.79], [-3.4, 2.38, 22.73], [-0.82, 1.84, 22.25], [-4.25, 4.47, 21.15], [-1.69, 3.86, 20.89], [-15.68, 1.86, 19.46], [-4.63, 4.73, 18.52], [-2.19, 4.24, 18.42], [-7.54, 5.1, 29.14], [-9.29, 3.35, 29.03], [-6.02, 2.03, 27.95], [-6.98, 5.35, 26.65], [-8.63, 3.38, 26.4], [-8.0, 1.15, 25.33], [-5.38, 0.69, 24.82], [-6.51, 3.82, 23.79], [-7.68, 0.82, 22.77], [-5.02, 0.41, 22.31], [-8.44, 2.91, 21.03], [-5.86, 2.48, 20.96], [-2.8, 1.17, 19.37], [-8.55, 3.71, 18.44], [-5.84, 2.44, 18.51]], "largest_force_eV_per_A": 0.032}, "notes_on_the_results": {"warnings": ["The joined cell has rearranged, moving an atom of Ga in SrGa₄ by 1.4 Å, and another search could end elsewhere."]}, "run_times": ["structure search with the learned potential PET-MAD and D3 (180 atoms): 526 s on 16 vCPUs (AMD EPYC).", "r²SCAN+rVV10 relaxation of a slab in our DFT code, 7 runs (60 to 180 atoms): 107 to 2,664 s each on 16 vCPUs (Intel Xeon).", "r²SCAN+rVV10 single point of a slab in our DFT code, 7 runs (60 to 180 atoms): 69 to 788 s each on 16 vCPUs (Intel Xeon)."]}